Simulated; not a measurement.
{"material": "amorphous Sn₀.₉La₀.₁O₁.₉₅ on SiGe", "family": "amorphous insulators on silicon, germanium and other cubic channels", "design": {"channel": "SiGe", "host": "Sn", "guest": "La", "share": 0.1, "nitrogen": 0}, "what": "band alignment of amorphous Sn₀.₉La₀.₁O₁.₉₅ and SiGe(001), as the mean of 10 stacks", "method": "A stack is periodic, with two abrupt interfaces on SiGe(001), and has no native oxide, interlayer, hydrogen or fixed charge. The insulator has just enough extra anions to take the electrons of the faces' cut bonds. The channel is an unstrained, ordered cell of eight atoms, and not a random alloy. The insulator was melted and quenched between the faces by the learned potential PET-MAD, with every mass set to 25 u, under restraints that keep the channel whole, its back bonds free of anions, the anions apart and the film unpolarised. Then r²SCAN relaxed it for up to about eight steps at one k-point, with the channel's inner planes held, and lined up the two sides by the potentials at their atoms. The insulator's edges are medians over 6 cells of the glass alone, which PET-MAD quenched and r²SCAN relaxed. They are from PBE0 with 1/ε∞ of exact exchange, in one snapshot of PET-MAD's zero-point and 300 K vibrations. The channel's edges are HSE06's at r²SCAN's lattice, with the valence edge raised as spin–orbit coupling raises r²SCAN's. The code is our DFT code, but for the channel's lattice and spin–orbit shift and the glass's ε∞, which are VASP's. The optical permittivity is from r²SCAN in VASP.", "check_against_measurements": {"summary": "This method failed its check, against internal photoemission from one group on 12 channels and photoemission from seven groups on silicon. Between channels, a change in the insulator's conduction edge over the channel's valence edge was 0.68 eV off (root mean square), where 0.5 was allowed and predicting no change gives 0.70. A change of insulator was 0.69 eV off for electrons, against 0.64, and 0.87 for holes, against 0.92. Without silica, both were about twice as far off as predicting no change. Against internal photoemission, the conduction edges of insulators other than silica lay 0.5 eV too low on silicon, on average, and 0.5 eV too high on germanium. Barriers for holes were 0.7 eV too high on average, and Al₂O₃'s and HfO₂'s on silicon 0.9 to 2.3 eV too high. Nine of the alloy channels weren't compared, SiGe among them. The channel's gap, which the barrier for electrons subtracts, is unchecked, as are the density, the permittivity and the bonds.", "properties": {}}, "caveats": ["The potential feels no long-range field, and it sets where the ions near the interface end up, and so the interface's dipole. Melting eight pairs again in r²SCAN moved their mean barriers by up to 0.7 eV, and the standard errors leave that out.", "A stack has a gap if r²SCAN gives it over 0.3 eV at its one k-point. The others are averaged in, and the mean is unsound if they are the majority.", "By our own rule, a cell is partly crystallised if its cations' strongest Bragg peak is over half a perfect crystal's. Glassy ones have 0.15 to 0.4 of it, and some lie between.", "The hybrid's gaps of these glasses can miss those of real films by about 2 eV either way. Silica's is 9.9 eV against a measured 8.9 (Afanas'ev and Stesmans, 2000)."], "percent_of_stacks_with_a_gap": 50.0, "channel_gap_ev": 0.881, "values": {"electron_barrier_ev": -0.892, "hole_barrier_ev": 3.372, "insulator_gap_ev": 3.361, "density_g_cm3": 6.158, "optical_permittivity": 3.995}, "standard_errors_of_sampling": {"electron_barrier_ev": 0.077, "hole_barrier_ev": 0.075, "insulator_gap_ev": 0.041, "density_g_cm3": 0.099, "optical_permittivity": 0.037}, "standard_deviation_between_stacks_ev": 0.221, "with_the_glass_edges_from": {"r2scan": {"electron_barrier_ev": -1.368, "hole_barrier_ev": 2.259}, "hse06": {"electron_barrier_ev": -1.166, "hole_barrier_ev": 3.064}, "dielectric_dependent_pbe0_at_rest": {"electron_barrier_ev": -0.839, "hole_barrier_ev": 3.454}}, "partly_crystallised_but_counted_with_the_rest": {"stacks": "0 of 10", "cells_of_the_glass": "0 of 6"}, "definitions": "The barrier for holes is the channel's valence edge less the insulator's, and that for electrons is the insulator's conduction edge less the channel's. By our own rule, the glass's valence edge passes over one filled level for every 20 anions, which in oxides usually puts it 0.2 to 0.7 eV under the highest, and with nitrogen can put it further. Its conduction edge passes over up to as many empty levels that are spread over fewer than ten atoms.", "run_times": ["r²SCAN and HSE06 on the channel's crystal in our DFT code (8 atoms): 40 s on 16 vCPUs (AMD EPYC).", "melt, quench and vibrations of the glass with PET-MAD, 6 runs (109 atoms): 833 to 1,962 s each on 4 vCPUs (AMD EPYC, Intel Xeon).", "r²SCAN relaxation of the glass in our DFT code, 6 runs (109 atoms): 320 to 971 s each on 16 vCPUs (Intel Xeon).", "levels of the glass in our DFT code, once with HSE06 and twice with dielectric-dependent PBE0, 6 runs (109 atoms): 353 to 1,019 s each on 16 vCPUs (AMD EPYC, Intel Xeon).", "melt and quench of the insulator on the channel with PET-MAD, 10 runs (228 atoms): 591 to 2,009 s each on 16 vCPUs (AMD EPYC, Intel Xeon).", "r²SCAN relaxation of the stack in our DFT code, 10 runs (228 atoms): 285 to 948 s each on 16 vCPUs (AMD EPYC, Intel Xeon)."]}